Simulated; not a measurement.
{"formula": "Ba3MgRh2O9", "space_group": "P-3m1", "property": "magnetic ground state among collinear orders", "method": {"name": "r²SCAN", "program": "dft", "known_error": "On oxides and halides that come out as metals without a U in our tests, it told rightly whether a magnet has a net moment or is an antiferromagnet in 25 of 44, and gave moments to 32 of 38 that have no magnetic order. Its competing phases and elements may have used any of our builds. Put on one zero, their energies agreed within 0.13 meV per atom in nine of ten, but about one magnetic run in fifty ended in another state."}, "notes": ["The moments are spins alone, and a site's is that within a sphere whose radius is about 0.4 of its atom's shortest bond. That holds only a third to three quarters of a 4d or 5d ion's spin.", "A label such as O1 counts that element's sites, in the structure's order.", "Without a U, r²SCAN can turn an insulating oxide or halide with moments into a metal.", "r²SCAN can give a metal moments that are too large, or that the real one lacks, and can choose the wrong order."], "caution": "Some of these results are doubtful; see the notes after them.", "values": {"magnetic_order": "antiferromagnetic", "kind_of_order_is_decided_in_this_method": false, "net_moment_μB_per_formula_unit": 0.0, "site_moments_μB": {"Rh": [0.85, -0.85], "O1": [0.23, -0.23], "O2": [0.14, -0.14]}, "list_of_orders": [{"order": "parallel spins", "energy_meV_per_magnetic_atom": 0}, {"order": "the ground state's order (spins opposed in none of the Rh–Rh pairs at 4.04 Å, all at 5.67 Å and none at 5.69 Å)", "energy_meV_per_magnetic_atom": 5.5}, {"order": "spins opposed in 1/6 of the Rh–Rh pairs at 4.04 Å, 1/3 at 5.67 Å and 1/3 at 5.69 Å", "energy_meV_per_magnetic_atom": 22}, {"order": "spins opposed in 1/3 of the Rh–Rh pairs at 4.04 Å, 1/3 at 5.67 Å and 2/3 at 5.69 Å", "energy_meV_per_magnetic_atom": 58}, {"order": "spins opposed in all of the Rh–Rh pairs at 4.04 Å, none at 5.67 Å and none at 5.69 Å", "energy_meV_per_magnetic_atom": 124}]}, "structure": {"cell": {"a": 5.686, "c": 6.979}, "sites": [["Ba", "1a", 0, 0, 0], ["Ba", "2d", "1/3", "2/3", 0.3353], ["Mg", "1b", 0, 0, 0.5], ["Rh", "2d", "1/3", "2/3", 0.8313], ["O", "3e", 0.5, 0, 0], ["O", "6i", 0.1727, 0.8273, 0.6744]], "relaxed_in": "r²SCAN", "starting_structure": "a calculated one from the Alexandria database"}, "ground_state": {"method": "r²SCAN", "program": "dft", "energy_above_hull_meV_per_atom": 30}, "notes_on_the_results": {"notes": ["By their coarse meshes of k-points, the list's energies can be several meV off.", "The crystal lies 30 meV per atom above another structure of this formula, one built by analogy with a form of Ba₃MgRu₂O₉, in space group P6_3/mmc.", "The magnetic order is undecided, since the lowest states are too close to rank with confidence. One of them has a net moment of 4.0 μB per formula unit, and the values are for another. Spins are parallel out to 4.04 Å, and opposed in all of the Rh–Rh pairs at 5.67 Å and in none at 5.69 Å. The spins form (001) layers 2.4 to 4.6 Å apart, two up and two down. The pairs that O bridges at over 140° are Rh–O–Rh at 4.04 Å (180°), all parallel.", "This is the lowest state found from ten collinear starts. The list's distances and energies, per Rh, are from rougher runs with fewer k-points, on the structure relaxed from parallel spins. With the full k-points, and relaxed only where that promised a gain, this state lies 0.8 meV per Rh below parallel spins. Relaxing this order promised next to no gain, so its structure is the one to which the parallel start relaxed. The list leaves out further states, from +69 up.", "The Rh ions lie on a symmetry axis and, by a rough count from the net moment, may have their d level partly filled, and no run started from a Jahn–Teller distortion that alternates from ion to ion. So r²SCAN could have missed a gap that needs such a distortion, or an order of the orbitals or charges.", "The ground state leaves out spin–orbit coupling, which is strong on Rh, and can change or remove the moments, and with them the order and any gap."]}}